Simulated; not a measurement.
{"formula": "In6SnBi2", "space_group": "C2/m", "property": "electric field gradients and quadrupole couplings", "method": {"name": "r²SCAN+rVV10", "program": "dft", "known_error": "In our tests on 74 crystals, 83 quadrupole couplings of various elements lay typically 10% from the measured ones, and within 25% four times in five, though small ones can be far off."}, "notes": ["The gradients are for atoms at rest. Vzz is the tensor's principal value of largest size. A coupling is the size of eQVzz/h, for the isotope's tabulated quadrupole moment Q (Stone, IAEA, INDC(NDS)-0833, 2021, and for Bi arXiv:2503.19488). A site's number counts its element's sites in the structure's order. The gradients are calculated with harder PAW data than usual, which can change the gradients at elements other than Bi by about a tenth.", "Spin–orbit coupling is left out, which can move the gradients at and beside In, Sn and Bi. In our tests it moved some heavy elements' by next to nothing, and Bi's in Bi₂Se₃ by over half."], "caution": "Some of these results are doubtful; see the notes after them.", "structure": {"cell": {"a": 13.691, "b": 4.248, "c": 8.811, "beta": 97.1}, "sites": [["In", "4i", 0.0583, 0, 0.666], ["In", "4i", 0.2801, 0, 0.3496], ["In", "4i", 0.3334, 0, 0.023], ["Sn", "2a", 0, 0, 0], ["Bi", "4i", 0.3858, 0, 0.69]], "relaxed_in": "r²SCAN+rVV10", "starting_structure": "a calculated one from the Alexandria database"}, "values": {"sites": {"In1": {"Vzz_1e21_V_per_m2": -4.69, "asymmetry": 0.07, "isotope": "115In", "quadrupole_coupling_size_MHz": 87.6, "highest_NQR_line_MHz": 14.6}, "In2": {"Vzz_1e21_V_per_m2": -4.41, "asymmetry": 0.63, "isotope": "115In", "quadrupole_coupling_size_MHz": 82.2, "highest_NQR_line_MHz": 13.2}, "In3": {"Vzz_1e21_V_per_m2": -7.96, "asymmetry": 0.23, "isotope": "115In", "quadrupole_coupling_size_MHz": 149, "highest_NQR_line_MHz": 24.7}, "Sn": {"Vzz_1e21_V_per_m2": -13.7, "asymmetry": 0.84}, "Bi": {"Vzz_1e21_V_per_m2": 18.9, "asymmetry": 0.44, "Vzz_axis": "towards a neighbouring In", "isotope": "209Bi", "quadrupole_coupling_size_MHz": 193, "highest_NQR_line_MHz": 31.7}}}, "ground_state": {"method": "r²SCAN+rVV10", "program": "dft", "energy_above_hull_meV_per_atom": 50, "magnetic_order": "none"}, "notes_on_the_results": {"notes": ["By Löwdin's projections, Bi's p orbital along the axis of Vzz holds 0.98 electrons, and the two across it 1.06 each on average. These counts move charge from anions to cations, so they compare only between sites with like neighbours, and to about 0.03 electron. In our tests an imbalance of under 0.2 electron followed the gradient poorly.", "At In1, In2, In3 and Sn, a coarser mesh of k-points may change the gradient by up to a quarter, or by 0.04 × 10²¹ V/m² where it is small.", "Where the asymmetry is near 1, Vzz's sign and axis say little.", "The remaining notes are on the crystal's structure and ground state.", "The crystal's relaxation moved far from the starting structure."]}, "run_times": {"this_property": ["r²SCAN+rVV10 single point with electric field gradients, 2 runs (9 atoms, 800 eV cutoff): 69 s (810 k-points) and 2.4 min (1,600 k-points) on 16 vCPUs (AMD EPYC).", "r²SCAN+rVV10 single point (9 atoms, 384 k-points): 18 s on 16 vCPUs (AMD EPYC).", "Together these used 61 vCPU-minutes."]}}